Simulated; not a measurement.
{"formula": "LaNi", "space_group": "Pnma", "property": "electric field gradients and quadrupole couplings", "method": {"name": "r²SCAN", "program": "our DFT code", "known_error": "In our tests on 74 crystals, 83 quadrupole couplings of various elements lay typically 10% from the measured ones, and within 25% four times in five, though small ones can be far off."}, "notes": ["The gradients are for atoms at rest. Vzz is the tensor's principal value of largest size. A coupling is the size of eQVzz/h, for the isotope's tabulated quadrupole moment Q (Stone, IAEA, INDC(NDS)-0833, 2021).", "The gradient at Ni is less sure than the known error says. In our repeats of gradients over 0.3 × 10²¹ V/m² that passed our other checks, our DFT code's and VASP's sizes differed by over a quarter at 17 of 48 sites of Ni and 12 of 44 of Ir, against 4% of all others."], "caution": "Some of these results are doubtful; see the notes after them.", "structure": {"cell": {"a": 7.409, "b": 4.485, "c": 5.426}, "sites": [["La", "4c", 0.1793, 0.25, 0.1135], ["Ni", "4c", 0.0379, 0.25, 0.6107]], "relaxed_in": "r²SCAN", "starting_structure": "a calculated one from the Alexandria database"}, "values": {"sites": {"La": {"Vzz_1e21_V_per_m2": 8.68, "asymmetry": 0.69, "Vzz_axis": "towards a neighbouring Ni", "isotope": "139La", "quadrupole_coupling_size_MHz": 43.2, "highest_NQR_line_MHz": 8.79}, "Ni": {"Vzz_1e21_V_per_m2": -5.03, "asymmetry": 0.22, "isotope": "61Ni", "quadrupole_coupling_size_MHz": 19.7, "highest_NQR_line_MHz": 9.93}}}, "ground_state": {"method": "r²SCAN", "program": "our DFT code", "energy_above_hull_meV_per_atom": 9, "magnetic_order": "none"}, "notes_on_the_results": {"notes": ["At Ni, a coarser mesh of k-points may change the gradient by up to a quarter, or by 0.04 × 10²¹ V/m² where it is small.", "The remaining notes are on the crystal's structure and ground state.", "The crystal lies 9 meV per atom above another structure of this formula, one from the Materials Project in space group Cmcm."]}, "run_times": {"this_property": ["Our DFT code, r²SCAN single point with electric field gradients, 2 runs (8 atoms): 19 s (960 k-points) and 25 s (2,112 k-points) on 16 vCPUs (AMD EPYC)."]}}